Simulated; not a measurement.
{"formula": "Rh4Si3P", "space_group": "Pm", "property": "optical response and colour of a metal", "method": {"name": "r²SCAN", "program": "dft", "known_error": "In our tests on 21 metals, its reflectance near 633 nm missed the measured one by 4 percentage points in the median, but by 19 to 28 in copper, TiN and AuAl₂, and in an earlier test by 38 in VN."}, "notes": ["The spectrum is that of independent particles, without local fields or spin–orbit coupling. The free electrons' damping isn't calculated, but taken as 0.1 eV. The transitions between bands are smeared by 0.1 eV, and their lifetimes, which would smooth peaks and dips, are left out.", "A reflectance is a flat surface's at normal incidence, and the colour is that of its mirror reflection in daylight. They and ε are means over polarisations. The film is free-standing and has that mean ε, and the sunlight is AM1.5G. The sphere is far smaller than the wavelength, and a value for a range is a mean over photon energy.", "The lowest plasmon is taken as the first energy at which ε₁ rises through zero with an ε₂ under 2, or under 5 if that zero is sharp. The strongest peak of energy loss can lie far higher. Over 8 eV ε₁ often grazes zero, so the plasmon can be many eV wide, and another zero could have counted. Its energy hasn't been tested against measurement."], "structure": {"cell": {"a": 5.459, "b": 3.292, "c": 6.153, "beta": 90.25}, "sites": [["Rh", "1a", 0, 0, 0], ["Rh", "1a", 0.5056, 0, 0.9137], ["Rh", "1b", 0.5114, 0.5, 0.5137], ["Rh", "1b", 1.0071, 0.5, 0.4117], ["Si", "1a", 0.1965, 0, 0.6372], ["Si", "1a", 0.6853, 0, 0.277], ["Si", "1b", 0.3271, 0.5, 0.1437], ["P", "1b", 0.8289, 0.5, 0.7765]], "relaxed_in": "r²SCAN", "starting_structure": "a guess, made by putting other elements into a known structure and scaling its cell"}, "values": {"unscreened_plasma_energy_of_free_electrons_eV": 3.45, "least_unscreened_plasma_energy_over_polarisations_eV": 1.74, "polarisation_of_plasmon_and_onset": "in the direction in which the crystal conducts best", "lowest_plasmon_eV": 21.04, "interband_onset_eV": null, "reflectance_percent": {"450 nm": 48, "550 nm": 47, "633 nm": 45, "650 nm": 45}, "permittivity_at_633_nm": {"ε1": 20, "ε2": 14}, "interband_ε2": {"0.5 eV": 7.1, "0.75 eV": 6.5, "1 eV": 6.3, "1.25 eV": 5.4, "1.5 eV": 6.8, "2 eV": 15, "3 eV": 17, "5 eV": 11}, "colour_CIELAB": {"L*": 74, "a*": -1, "b*": -1, "C*": 2}, "sunlight_absorbed_by_an_opaque_piece_percent": 55, "daylight_through_a_10_nm_film_percent": 23, "width_of_hyperbolic_range_eV": 0.51, "absorption_of_a_small_sphere_in_water_um2_per_um3": {"400 to 700 nm": 7.8, "700 to 1350 nm": 4.6}, "mean_interband_ε2_from_800_to_2500_nm": 6.3}, "ground_state": {"method": "r²SCAN", "program": "dft", "energy_above_hull_meV_per_atom": 0, "magnetic_order": "none"}, "notes_on_the_results": {"notes": ["The free electrons' plasma energy is 3.45 eV (5.2 along b, 2.3 nearly perpendicular to the ab plane and 1.7 at 5° from a). The plasmon is given for light polarised in the direction in which the crystal conducts best. That polarisation's ε₁ first rises through zero at 1.25 eV, but with an ε₂ of 5.1 that is too damped to count as a plasmon. The lowest zero that is sharp, or has little loss, is the plasmon at 21.04 eV.", "Up to 8 eV, the mean ε₂ of the transitions between bands has a local peak of 19 at 2.6 eV. For light polarised in the direction in which the crystal conducts best, the ε₂ of the transitions between bands is already over 1 at 0.3 eV, the lowest energy that is looked at, so no onset is given. A clear window, in which it stays under 1 just above the plasmon, is looked for only where the plasmon lies under 5 eV.", "At 633 nm, by axis, ε is 14 + 11i along b, 21 + 9.6i along a and 25 + 21i along c. Depending on the polarisation, the reflectance runs from 40 to 52%, a contrast of 11 points by the unrounded values.", "Between 0.5 and 5 eV, a small sphere of it in water absorbs with its most prominent peak at 1.18 eV, where its cross-section for each volume is 8.4 μm² per μm³ and ε is −2.5 + 5.6i for the polarisation that absorbs most. By 5 eV that cross-section has risen further, to 34. The sphere's plasmon needs ε₁ near −3.5 and a small ε₂.", "From 0.56 eV to 1.07 eV the crystal is hyperbolic: ε₁ is negative for one polarisation and positive for another, and in both larger in size than ε₂. The loss matters least at 0.76 eV, where ε is −29 + 10i along b and 12 + 4.3i nearly perpendicular to the bc plane. Its lower end is set by the positive ε₁, and just beyond it ε is 7.0 + 7.1i at 22° from a. Its upper end is set by the negative ε₁, and just beyond it ε is −6.3 + 6.4i along b."]}, "run_times": {"this_property": ["r²SCAN single point with independent-particle optics (8 atoms, 512 k-points, 99 bands, k·p interpolation between the k-points): 2.1 min on 4 vCPUs (AMD EPYC)."]}}